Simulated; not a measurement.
{"film": "amorphous In–Sn oxide (In:Sn = 9:1)", "defect": "one added H", "series": "Added H atoms in amorphous In–Sn oxide (In:Sn = 9:1), from site to site", "method": "Plane-wave PAW DFT in our DFT code, at the one k-point (¼, ¼, ¼) and at the film's own fixed lattice. r²SCAN found the structures, with the middle of a smooth cutoff at 330 eV in the searches and then at 540 eV. HSE06, DD-PBE0 and HISS are single points at those structures, at 510 eV. DD-PBE0 has 1/ε∞ = 0.242 of exact exchange, by the film's calculated ε∞, and HISS is a double range-separated hybrid. An even number of electrons was relaxed without spin, and then tested for a lower magnetic state in r²SCAN, but in the hybrids only at saddles with a narrow gap. \"HSE06, relaxed\" is no single point, but has each structure converged again in HSE06. At each charge DFT relaxed starting structures about the site, and for a full shell that stayed there a learned potential proposed more. The lowest form at the site was taken, which needn't be the lowest in the cell. Where hops were searched, it then settled, step by step, into any lower minimum that it reaches with its electrons kept, either over less than 0.2 eV or, if that minimum is no hop away, by a way no higher than its lowest hop. Values are for the settled form unless they say otherwise. H was searched throughout one sphere, of radius 3.5 Å about an O, so its forms lie at different places. At +1 it's a hydroxyl. At −1 it was searched as H⁻ on metal, and separately as a hydroxyl beside two electrons that metals trap within 4.2 Å of the H, and a level takes the lower of those in each method unless it says otherwise. That second search mostly began by drawing two metals together as the O between them made way, or by making room for a lone pair on any Sn, Sb or Ge. It had no learned potential, hops or settling, so how fast its form arises is unknown, and charge 0 wasn't started from it. A formation energy has the Fermi level at the conduction edge, counts O from ½O₂ and H from ½H₂ at rest, and has Kumagai and Oba's correction for a charge's images. A level (q/q′) is the Fermi level at which those charges tie. Levels are counted from the same method's conduction edge in the perfect cell, with its atoms at rest, so a negative one is in the gap and a positive one in the band. That edge is at Γ, from a 2×2×2 mesh. Electrons that spread over more than a quarter of the atoms are the band's, and give no value. Atoms' shares and charges, lengths and harmonic wavenumbers are r²SCAN's. A free energy adds the ideal gas and three modes for each atom that comes or goes, and no other change in the film's vibrations or edges. To see whether the glass itself had relaxed, each full shell's form was undone, with any missing O put back in the best of up to 25 holes. A form one hop away wasn't, and may include such a gain. It's the end of one of the lowest few hops, and others may end lower. A metal counts as bonded to O and to H within 2.65 and 2.45 Å for In and 2.6 and 2.35 Å for Sn. A bond to O is broken or made if it passes that by 0.15 Å on both sides. Coordinates are in Å from the O, the vacant site, the H or the middle of two H.", "film's_making": "The film is modelled by 6 cubic and periodic cells of 153 atoms, with no surface and no hydrogen of their own. They're fully oxidised (In at +3, Sn at +4), so no cation dopes them, and they have no carriers. A learned potential cooled each from a melt, at 30 K/ps from 1,900 to 700 K, at no pressure. Its cations began mixed at random, and cells so small can't show whether they would separate. 6 more of this film's cells were dropped for beginning to crystallise. r²SCAN relaxed the cells to zero pressure, though a cube keeps a shear stress, mostly of 1 to 2 GPa, and aged them: it put a vacancy (neutral, and +2) or a proton at each O, or a hydride beside each metal atom, relaxed, undid that and relaxed again, and kept forms that were over 0.04 eV lower with no O–O or metal–metal bond. A wider search can still find lower ones. A sputtered or ALD film isn't made so, and its structure may differ.", "known_errors": "A random sample of defects was repeated, across some tens of amorphous oxides of In or Sn with various other cations. At the same structures, 34 r²SCAN levels differed in VASP by 0.03 eV, and 70 formation energies by 0.05 (root mean squares; 2 and 4% of the gap). From each method's conduction edge, 136 levels lay on average 0.53 eV higher in r²SCAN than in the RPA with G₀W₀'s edge, and 0.38 higher in HSE06 (20 and 14% of G₀W₀'s gap). DD-PBE0's and HISS's differed from the RPA's by 2 and 4% of it (root mean squares), though their gaps are 19 and 23% wider. None of those was a one-electron level, or that of a hydroxyl's own search. At 16 sites in ten oxides with other cations than In, Ga and Zn, about 50% more starts were added to r²SCAN's search for a hydroxyl at −1. Fourteen kept their energy within 0.05 eV. One came out 0.09 eV higher, and one 0.74 lower, which lowers its level by about a third of r²SCAN's gap. The following tests are of the same methods in amorphous In–Ga–Zn oxides. At 34 sites r²SCAN's search was repeated with twice the effort and another seed. Of their 60 forms, 49 kept their energy within 0.05 eV. Seven came out lower, by up to 0.4 eV (about 30% of r²SCAN's gap), and four higher, by up to 0.75. Forms in five compositions were relaxed again in cells eight times as large, in r²SCAN at the lower cutoff and with no new search. Some bare vacancies then gave their electrons to the band, and fell by 0.4 to 1.5 eV (30% of r²SCAN's gap or more), so the small cell can hold forms that a film wouldn't. They were all three neutral ones whose filled level lay within 0.3 eV of the conduction edge, three of 13 from there to 0.7, and seven of nine at +1 within 0.6, but none of 13 deeper forms. With electrons kept at the defect, 39 levels moved by 0.05 eV (root mean square; 4% of that gap), and 81 formation energies by 0.06, but 20 others, in which more than five atoms move over 0.5 Å, by 0.18 (15%). Those tests were made before the hydroxyl was searched at −1. With about twice the starts its energy stayed within 0.05 eV at 17 of 24 sites, fell at six, by up to 0.3 eV (about 25% of r²SCAN's gap), and rose at one, by 0.4. A site then also starts from the whole cell's other minima, which lowered about one in eight, by a median of 0.3 eV and up to 1.2. Others may be missed by as much. In cells eight times as large, 20 forms with two electrons trapped beside one H were relaxed again too. Five of the nine whose filled level lay over r²SCAN's conduction edge or within 0.3 eV of it gave them to the band, but none of 11 deeper ones. With their electrons kept, their levels moved by 0.05 eV (root mean square; 3% of r²SCAN's gap). With the hydroxyl, 13 r²SCAN levels differed in VASP by 0.02 eV (2% of the gap), and 11 lay on average 0.57 eV over the RPA's, HSE06's 0.36 over, DD-PBE0's 0.04 under and HISS's 0.06 over (19, 12, 1 and 2% of G₀W₀'s gap). The correction for images puts its whole charge at the H, which by a model of two point charges lowers its level by about 0.02 eV.", "lab_check": "Nothing that this method gives for defects in this film has been checked against measurements. Against six measured amorphous oxides with Sn or Mg, HSE06's gaps were on average 31% too narrow, and HISS's and DD-PBE0's 12 and 15% off (root mean squares). What follows is of the same method in oxides of In, Ga and Zn alone. We found no measured thermodynamic level or formation energy of this defect in an amorphous film, so those and their trends with composition are unchecked. r²SCAN and HSE06 make H a shallow donor in crystalline ZnO, In₂O₃ and β-Ga₂O₃, as H or muonium is observed to be, while DD-PBE0 and HISS put its (+1/−1) level 0.3 eV under β-Ga₂O₃'s conduction edge. In dense amorphous InGaZnO₄ each method makes the lowest H⁺ stabler than the lowest H⁻ up to the conduction edge, in all eight cells, and in HSE06 no neutral atom was stable at any of 58 sites, as measured carriers and muons imply. A hydroxyl beside two trapped electrons, which was searched after that check, is stabler than the cell's lowest H⁺ at the edge in one of them in DD-PBE0 and HISS, and in none in r²SCAN or HSE06. With no bar set, H⁻'s filled level there (at the 50 or so sites where it stood out from the valence band) was on average 27% shallower in HSE06 than a measured state that grows with H but may be OH's, and 3 to 6% deeper in HISS and DD-PBE0. Five of hydrogen's harmonic wavenumbers in crystalline ZnO and In₂O₃ were 5.3% from measured ones in r²SCAN (root mean square, with the stretches' anharmonicity taken out), which just misses our bar of 5%. HSE06's gap of amorphous InGaZnO₄ is 21% under measured ones, and DD-PBE0's and HISS's are 8 to 9% over.", "cell": {"atoms": "In54 Sn6 O93", "side_Å": 12.64, "film's_density_g/cm³": 6.94}, "site": "cell 6, site 117, an O that was chosen at random, apart from its cell's others", "cell's_gap_eV": {"r²SCAN": 0.89, "HSE06": 1.84, "DD-PBE0": 2.45, "HISS": 2.77, "HSE06, relaxed": 1.92}, "calculated_static_permittivity_in_the_correction": 17.5, "charges": [{"charge": "+1", "starting_structures": "56, of which 15 went to another place or bonding", "hydrogen_is": "a hydroxyl", "hydrogen": [{"nearest_O_Å": 0.987, "next_O_Å": 1.65, "between_those_O_Å": 2.62, "nearest_O's_metals": "In at 2.18 Å (6 O), In at 2.18 Å (6 O)", "Bader_charge_e": 0.61}], "from_the_chosen_site_Å": 4.04, "film's_change": {"furthest_move": "In by 1.07 Å", "move_over_0.5_Å": "1 In and 1 O", "bonds_broken": "3 In–O", "bonds_made": "1 In–O"}, "atoms_within_3.5_Å_xyz": "H 0.00 0.00 0.00; O -0.63 -0.76 0.04; O 1.31 1.00 0.09; In -1.26 -0.66 -2.04; In 2.46 -0.79 0.10; In -0.64 -1.55 2.07; In 0.84 1.69 2.02; O 0.73 -0.70 -2.64; O -2.34 1.26 -1.04; O 1.41 -2.00 1.55; O -0.62 0.50 2.98; O -0.66 3.02 0.87", "H's_wavenumbers_cm⁻¹": [3222, 1173, 784], "formation_energy_eV": {"r²SCAN": -1.2, "HSE06": -1.12, "DD-PBE0": -0.85, "HISS": -0.79, "HSE06, relaxed": -1.13}, "of_which_the_images'_correction_in_r²SCAN_eV": 0.07}, {"charge": "0", "searched_without": "any start from the hydroxyl beside trapped electrons, which with one electron may be a form too, and the lowest", "starting_structures": "2, of which 1 trapped their charge elsewhere in the film and 1 gave electrons to the conduction band", "no_form": "r²SCAN found none here, and the hybrids weren't tried."}, {"charge": "−1", "searched_as": "H⁻ on metal", "starting_structures": "45, of which 3 went to another place or bonding and 13 gave electrons to the conduction band", "hydrogen_is": "H on metal", "hydrogen": [{"nearest_O_Å": 2.502, "its_metals": "Sn at 1.81 Å (5 O), In at 1.99 Å (5 O)", "Bader_charge_e": -0.42}], "from_the_chosen_site_Å": 1.47, "film's_change": {"furthest_move": "O by 1.41 Å", "move_over_0.5_Å": "6 O and 1 Sn", "bonds_broken": "5 In–O and 2 Sn–O", "bonds_made": "5 In–O and 1 Sn–O"}, "atoms_within_3.5_Å_xyz": "H 0.00 0.00 0.00; Sn -1.73 -0.46 -0.25; In 1.39 0.42 -1.35; O 2.41 0.34 0.58; O -1.05 -2.39 0.21; O -2.09 1.53 -0.57; O -1.48 -0.43 -2.31; O 1.31 2.48 -0.67; O 0.38 -0.51 2.82; O 0.92 -1.55 -2.31; O -2.33 0.56 1.84; O 0.08 2.63 1.97; In -0.65 3.23 -0.21; In -0.11 -2.64 2.11; Sn 2.40 -0.51 2.48", "H's_wavenumbers_cm⁻¹": [1623, 843, 734], "formation_energy_eV": {"r²SCAN": 1.47, "HSE06": 1.45, "DD-PBE0": 1.17, "HISS": 1.04, "HSE06, relaxed": 1.42}, "of_which_the_images'_correction_in_r²SCAN_eV": 0.06}, {"charge": "−1", "searched_as": "a hydroxyl beside two trapped electrons", "starting_structures": "106, of which 79 gave electrons to the conduction band, 5 went to another place or bonding and 3 trapped their charge elsewhere in the film", "hydrogen_is": "a hydroxyl", "hydrogen": [{"nearest_O_Å": 0.981, "next_O_Å": 1.85, "between_those_O_Å": 2.79, "nearest_O's_metals": "In at 2.17 Å (6 O), In at 2.19 Å (6 O)", "Bader_charge_e": 0.61}], "trapped_electrons": {"of_the_highest_filled_level": "In with 4 O has 17% (and gains 0.62 e), In with 4 O has 11% (and gains 0.33 e)", "closest_of_those_metals": "In–In at 2.72 Å, against 3.23 in the perfect film"}, "from_the_chosen_site_Å": 3.42, "film's_change": {"furthest_move": "O by 1.75 Å", "move_over_0.5_Å": "3 O, 2 In and 1 Sn", "bonds_broken": "5 In–O and 1 Sn–O", "bonds_made": "3 In–O and 1 Sn–O"}, "atoms_within_3.5_Å_xyz": "H 0.00 0.00 0.00; O 0.74 0.35 -0.54; O -1.60 -0.83 0.41; O -0.14 1.00 2.16; In -0.18 1.89 -1.80; In -0.53 -1.01 2.38; In 2.87 0.21 -0.11; O -2.04 0.88 -2.04; In -1.72 -2.39 -0.89; In 1.42 -1.31 -2.63; In -3.24 0.32 -0.32; In 0.89 2.70 1.67; O 2.61 -1.82 -0.92; O 0.37 0.41 -3.29; O -0.04 3.33 -0.25; O -0.81 -2.01 -2.74", "H's_wavenumbers_cm⁻¹": [3401, 1059, 640], "trapped_electrons'_Kohn–Sham_level_eV": {"r²SCAN": -0.08, "HSE06": -0.58, "DD-PBE0": -1.17, "HISS": -1.08, "HSE06, relaxed": -0.78}, "formation_energy_eV": {"r²SCAN": 0.47, "HSE06": 0.28, "DD-PBE0": 0.01, "HISS": -0.07, "HSE06, relaxed": 0.23}, "of_which_the_images'_correction_in_r²SCAN_eV": 0.05, "relaxed_at_+1,_in_r²SCAN_at_the_lower_cutoff": {"over_the_form_given_at_+1_eV": -0.26, "film's_furthest_atom_from_its_first_place_Å": 1.35}}], "level_(+1/−1)_from_the_conduction_edge_eV": {"r²SCAN": 0.83, "HSE06": 0.7, "DD-PBE0": 0.43, "HISS": 0.36, "HSE06, relaxed": 0.68}, "that_level_with_each_form_at_−1_eV": {"searched as H⁻ on metal": {"r²SCAN": 1.33, "HSE06": 1.28, "DD-PBE0": 1.01, "HISS": 0.91, "HSE06, relaxed": 1.28}, "searched as a hydroxyl beside two trapped electrons": {"r²SCAN": 0.83, "HSE06": 0.7, "DD-PBE0": 0.43, "HISS": 0.36, "HSE06, relaxed": 0.68}}, "stable_charge_at_the_conduction_edge,_before_any_hop": {"r²SCAN": "+1", "HSE06": "+1", "DD-PBE0": "+1", "HISS": "+1", "HSE06, relaxed": "+1"}, "those_methods_agree_on_it": true, "repeats": [{"method": "Exact exchange with RPA correlation in our DFT code, on r²SCAN's orbitals, with a screening cutoff of 200 eV and at the same k-point and structures. The program warns of so coarse a mesh, but in one InGaZnO₄ cell a 2×2×2 one moved a level and two barriers by under 0.01 eV (about 1% of a barrier). The gap and the edge are G₀W₀'s, on r²SCAN, with a 2×2×2 mesh and a screening cutoff of 100 eV, and the images' correction is r²SCAN's.", "cell's_gap_eV": 1.93, "level_(+1/−1)_with_the_first_form_at_−1,_from_the_conduction_edge_eV": 0.87}], "notes": ["At charge +1, it settled outside the places or the bonding that were searched, and the values are for where it went.", "In the first form at −1, the film doesn't go back once the defect is undone, but in r²SCAN stays 0.89 eV over where it began.", "In the second form at −1, in r²SCAN, the highest filled level lies over the conduction edge or within 0.3 eV of it, so in a larger cell the band may take its electrons.", "In the second form at −1, the film doesn't go back once the defect is undone, but in r²SCAN stays 0.63 eV over where it began."], "note_on_the_runs": "A run of rough relaxations has up to four, with the time of all and the steps of the longest.", "run_times": ["rough r²SCAN relaxations of a search, in our DFT code, 64 runs (153 to 154 atoms): 64 to 2,212 s each on 4 vCPUs (AMD EPYC, Intel Xeon).", "relaxations with a learned potential, and not DFT, 2 runs (154 atoms): 6 s each on one shared H100.", "r²SCAN relaxation and single point, in our DFT code, 6 runs (153 to 154 atoms): 148 to 397 s each on 8 vCPUs (AMD EPYC, Intel Xeon).", "single points in HSE06, DD-PBE0, HISS, with the search for lower states, in our DFT code, 4 runs (153 to 154 atoms): 41 to 67 s each on one H100.", "HSE06 relaxation and single point, in our DFT code, 4 runs (153 to 154 atoms): 20 to 29 s each on one H100.", "r²SCAN force constants by finite differences, in our DFT code, 3 runs (154 atoms): 385 to 682 s each on 8 vCPUs (Intel Xeon).", "the molecule H₂ in each method, in our DFT code (2 atoms): 97 s on 8 vCPUs (AMD EPYC).", "single point with r²SCAN, then GW, in our DFT code (153 atoms): 41 s on one H100.", "single point with r²SCAN, then the RPA, in our DFT code, 2 runs (154 atoms): 81 to 82 s each on one H100.", "single points in r²SCAN, HSE06, DD-PBE0, HISS, with the search for lower states, in our DFT code (153 atoms): 100 s on one H100.", "single points in HSE06, with the search for lower states, in our DFT code (153 atoms): 40 s on one H100."]}